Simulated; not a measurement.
{"material": "Two layers of MoS₂, parallel, under a vertical pressure of 8 GPa", "series": ["Two layers of MoS₂, parallel: the vertical pressure changes"], "method": "Plane-wave PAW DFT in VASP, with static nuclei and a dipole correction, for a free-standing stack. It's relaxed in r²SCAN+rVV10 at 380 eV and 12×12 k-points, and again in each of rev-vdW-DF2, optB86b-vdW and LDA, on that method's own lattice. The lattice is the lone layer's. HSE06-D3(BJ) gives single points on the r²SCAN+rVV10 structures, at 350 eV and 9×9 k-points. Levels are generalised Kohn–Sham ones, on the mesh and the lines of symmetry, or for HSE06 on its mesh and at the main method's edges and valleys. Spin–orbit coupling is left out unless it's named, and starts with spin were tried in r²SCAN+rVV10. Each layer's type of structure is assumed, and it may never have been made in that form. The whole upper layer is shifted along the cell's long diagonal, and at each shift only its mean place in the plane is held. Each stacking keeps its symmetry, which in the hollows is threefold. Barriers and stresses are read from a Fourier series through those energies and slopes. The pressure is a constant force on the outermost atoms, whose work the energies include. Real bilayers switch by moving their walls, so the barrier gives no coercive field. The FFT grids are set by hand, so that compared runs share them, and VASP warns wherever one is under its accurate size.", "definitions": "In the eclipsed stacking the facing anions lie over each other, and the hollow ones are a third and two thirds of the cell's long diagonal from it. A stacking's letters are its planes' sites from the bottom, with capitals for the anions and a space between layers. Two layers are parallel if the sites run the same way from the first plane of each to its second. The binding energy is against the layers alone on the same lattice, per area of one interface, and a spacing is between the facing planes of atoms. The potential's step is the electrostatic potential in the vacuum above less that below, and so is positive where the dipole points up. An electron's vacuum level is that much higher below than above. The polarisation is the dipole per area, which is ε₀ times the step. The moved electrons are those that cross the middle of a gap as the layers are put together.", "known_errors": ["Against measurements, r²SCAN+rVV10's mean absolute error, as a share of their mean, is 16% for the steps of BN's and four dichalcogenides' parallel stacks of 2 to 6 layers (chiefly Wang et al., arXiv:2108.07659, and Cao et al., arXiv:2407.20303; 14 values, mostly too low; 18% in changes between like cases, with 13 of 16 the right way; mark met); 2.8% for a BN bilayer's steps up to 1.7 GPa (arXiv:2609.30491; 5 values, mostly too high; 13% in changes between like cases, with 10 of 10 the right way; mark met); 6% for the splittings at K between the layers of WSe₂ (2 values; 36% in changes between like cases, with 1 of 1 the right way; mark met); 7% for bilayers' shear modes (10 values, mostly too low; 29% in changes between like cases, with 4 of 4 the right way; mark met); 6% for their breathing modes (7 values, mostly too low; 48% in changes between like cases, with 5 of 5 the right way; mark met); 51% for a shear wall's width in WS₂ (Weston et al., arXiv:1911.12664, who don't define it; 1 value, too high; mark missed); 0.3% for hexagonal layers' lattice constants, against their bulk crystals' (11 values, mostly too high; 2.2% in changes between like cases, with 53 of 53 the right way; mark met); 1.6% for the distances between layers' middles, against their bulk crystals' (13 values, mostly too high; 3.4% in changes between like cases, with 67 of 67 the right way; mark met). The marks are our own, and were set beforehand.", "Barriers and binding energies weren't checked against measurements. In an early sample of these bilayers, the bridge's energy differs from the RPA's by 6% (40 cases, and 30% at worst) in r²SCAN+rVV10, and by 77% (40 cases, mostly above, and 124% at worst) in HSE06-D3(BJ). Neither the RPA nor HSE06-D3(BJ) has its own spacings, on which that energy depends steeply.", "The LDA has no long-range dispersion. Its binding energies in an early sample of bilayers differ from r²SCAN+rVV10's by 34% (144 cases, mostly below, and 50% at worst).", "In an early sample, Quantum ESPRESSO differs from VASP by 7% (47 cases, mostly below, and at worst −9.9 against +1.9 mV) in the step, and 11% (56 cases, mostly below, and 18% at worst) in the bridge's energy. Each such percentage is the sum of the differences' sizes over the sum of the values'. A later case can differ by more than the sample's worst.", "A Janus layer's own step differs between the codes through Quantum ESPRESSO's potentials, which were made for PBE. In one MoSSe layer its step is 11% under VASP's with PseudoDojo's and 5% over with SG15's, while harder potentials move VASP's by under 2%.", "Band edges and gaps weren't checked against measurements. These methods' gaps, HSE06's included, are usually under a free layer's quasiparticle gap."], "layers_from_the_bottom": [{"layer": "MoS₂", "structure": "trigonal prismatic (H)", "r²SCAN+rVV10": {"own_lattice_constant_A": 3.171, "strain_percent": 0.0, "size_of_its_own_step_V": 0.0}}], "symmetry": "The two hollow stackings are each other's mirror images, with the same energy and opposite dipoles. So only the first is listed, and the bridge and the eclipsed stacking have no vertical dipole.", "lattice_constant_A": {"r²SCAN+rVV10": 3.171, "rev-vdW-DF2": 3.163, "optB86b-vdW": 3.161, "LDA": 3.12}, "stackings": {"first hollow": {"sites": "AbA BcB", "spacing_A": {"r²SCAN+rVV10": 2.598, "rev-vdW-DF2": 2.53, "optB86b-vdW": 2.536, "LDA": 2.446}, "potential's_step_mV": {"r²SCAN+rVV10": -138.4, "rev-vdW-DF2": -144.3, "optB86b-vdW": -142.0, "LDA": -167.1, "HSE06-D3(BJ)": -135.4}, "upward_force_left_on_the_upper_layer_eV_per_A_per_cell": {"HSE06-D3(BJ)": -0.228}, "electrons_moved_up_1e12_per_cm2": {"r²SCAN+rVV10": [5.51]}, "rise_of_the_mean_potential_at_the_atoms_between_the_layers_mV": {"r²SCAN+rVV10": -134.6, "rev-vdW-DF2": -139.8, "rev-vdW-DF2 with spin–orbit coupling": -139.7, "optB86b-vdW": -137.8, "LDA": -161.8, "HSE06": -132.3}, "shear_mode_of_rigid_layers_per_cm": {"r²SCAN+rVV10": 40.6, "rev-vdW-DF2": 42.7, "optB86b-vdW": 42.4, "LDA": 46.3}, "breathing_mode_of_rigid_layers_per_cm": {"r²SCAN+rVV10": 71.8, "rev-vdW-DF2": 73.1, "optB86b-vdW": 72.5, "LDA": 75.9}, "gap_eV": {"r²SCAN+rVV10": 0.697, "rev-vdW-DF2": 0.654, "rev-vdW-DF2 with spin–orbit coupling": 0.648, "optB86b-vdW": 0.676, "LDA": 0.603, "HSE06": 1.066}, "valence_and_conduction_edges_against_the_vacuum_above_eV": {"r²SCAN+rVV10": [-5.299, -4.602], "rev-vdW-DF2": [-5.286, -4.632], "rev-vdW-DF2 with spin–orbit coupling": [-5.285, -4.637], "optB86b-vdW": [-5.25, -4.573], "LDA": [-5.145, -4.542], "HSE06": [-5.508, -4.442]}, "their_places": {"r²SCAN+rVV10": ["Γ, with 45% and 55% on the layers from the bottom", "K, with 100% and 0% on the layers from the bottom"], "rev-vdW-DF2 with spin–orbit coupling": ["Γ, with 45% and 55% on the layers from the bottom", "K, with 100% and 0% on the layers from the bottom"], "HSE06": ["Γ, with 46% and 55% on the layers from the bottom", "K, with 100% and 0% on the layers from the bottom"]}, "splitting_of_the_top_two_filled_levels_at_K_meV": {"r²SCAN+rVV10": 157.0, "rev-vdW-DF2": 167.0, "rev-vdW-DF2 with spin–orbit coupling": 146.0, "optB86b-vdW": 164.0, "LDA": 200.0, "HSE06": 156.0}}, "bridge": {"sites": "midway between the hollows", "energy_over_the_first_hollow_meV_per_cell": {"r²SCAN+rVV10": 55.6, "LDA": 69.3, "HSE06-D3(BJ)": 71.19}, "spacing_A": {"r²SCAN+rVV10": 2.686, "LDA": 2.549}, "upward_force_left_on_the_upper_layer_eV_per_A_per_cell": {"HSE06-D3(BJ)": -0.204}}, "eclipsed": {"sites": "AbA AbA", "energy_over_the_first_hollow_meV_per_cell": {"r²SCAN+rVV10": 313.07, "rev-vdW-DF2": 325.35, "optB86b-vdW": 320.08, "LDA": 348.84, "HSE06-D3(BJ)": 383.35}, "spacing_A": {"r²SCAN+rVV10": 3.158, "rev-vdW-DF2": 3.118, "optB86b-vdW": 3.121, "LDA": 3.085}, "upward_force_left_on_the_upper_layer_eV_per_A_per_cell": {"HSE06-D3(BJ)": -0.153}}}, "sliding_between_the_hollows": {"change_in_the_step_from_the_first_to_the_second_mV": {"r²SCAN+rVV10": 276.8, "rev-vdW-DF2": 288.6, "optB86b-vdW": 284.0, "LDA": 334.2, "HSE06-D3(BJ)": 270.8}, "half_the_change_in_polarisation_pC_per_m": {"r²SCAN+rVV10": 1.225, "rev-vdW-DF2": 1.277, "optB86b-vdW": 1.257, "LDA": 1.48, "HSE06-D3(BJ)": 1.199}, "methods_agree_on_that_change's_sign": "yes", "barrier_from_the_lower_hollow_meV_per_cell": {"r²SCAN+rVV10": 55.6, "LDA": 69.3}, "barrier_from_the_lower_hollow_meV_per_A2": {"r²SCAN+rVV10": 6.384, "LDA": 8.218}, "largest_shear_stress_out_of_the_lower_hollow_MPa": {"r²SCAN+rVV10": 1739.0, "rev-vdW-DF2": 1918.0, "optB86b-vdW": 1890.0, "LDA": 2280.0}}, "lone_wall_between_opposite_domains": {"model": "These are worked out from each method's sliding curve and the layer's stiffness, by the continuum Frenkel–Kontorova model of two flat sheets that share the strain, and not from a cell with a wall in it. A shear wall runs along the slip, and a tensile one across it. The width is the slip over its steepest gradient.", "layer's_C11_and_C12_N_per_m": {"r²SCAN+rVV10": [144.5, 36.0], "rev-vdW-DF2": [137.9, 32.2], "optB86b-vdW": [138.8, 32.5], "LDA": [146.7, 33.5]}, "shear_wall's_energy_eV_per_nm": {"r²SCAN+rVV10": 1.777, "rev-vdW-DF2": 1.836, "optB86b-vdW": 1.826, "LDA": 2.029}, "shear_wall's_width_nm": {"r²SCAN+rVV10": 2.11, "rev-vdW-DF2": 1.98, "optB86b-vdW": 2.0, "LDA": 1.87}, "tensile_wall's_energy_eV_per_nm": {"r²SCAN+rVV10": 2.902, "rev-vdW-DF2": 2.966, "optB86b-vdW": 2.951, "LDA": 3.266}, "tensile_wall's_width_nm": {"r²SCAN+rVV10": 3.44, "rev-vdW-DF2": 3.2, "optB86b-vdW": 3.23, "LDA": 3.01}}, "r²SCAN+rVV10_along_the_long_diagonal": {"shift_from_the_eclipsed_stacking_A": [0.0, 0.915, 1.831, 2.289, 2.746], "energy_meV_per_cell": [313.07, 182.31, 0.0, 30.77, 55.6], "spacing_A": [3.158, 2.905, 2.598, 2.645, 2.686], "potential's_step_mV": [0.0, -29.9, -138.4, -93.5, 0.0]}, "r²SCAN+rVV10_structure_in_the_first_hollow": {"cell_A": [[2.7463, -1.5856, 0.0], [2.7463, 1.5856, 0.0], [0.0, 0.0, 24.0]], "fractional_positions": {"S": "0.0000 0.0000 0.3177; 0.0000 0.0000 0.4459; 0.3333 0.3333 0.5541; 0.3333 0.3333 0.6823", "Mo": "0.3333 0.3333 0.3817; 0.6667 0.6667 0.6182"}}, "run_times": ["r²SCAN+rVV10 relaxation in VASP, 5 runs (3 to 6 atoms): 48 to 678 s each on 8 vCPUs (AMD EPYC).", "r²SCAN+rVV10 relaxation in VASP, 6 runs (3 to 6 atoms): 91 to 864 s each on 16 vCPUs (AMD EPYC, Intel Xeon).", "r²SCAN+rVV10 single point and bands in VASP (6 atoms): 141 s on 16 vCPUs (AMD EPYC).", "r²SCAN+rVV10 single points in VASP (6 atoms): 732 s on 8 vCPUs (Intel Xeon).", "rev-vdW-DF2 relaxation in VASP, 9 runs (3 to 6 atoms): 22 to 443 s each on 8 vCPUs (AMD EPYC).", "rev-vdW-DF2 single point and bands in VASP (6 atoms): 67 s on 8 vCPUs (AMD EPYC).", "rev-vdW-DF2 single point and bands with spin–orbit coupling in VASP (6 atoms): 213 s on 16 vCPUs (Intel Xeon).", "rev-vdW-DF2 single points in VASP (6 atoms): 348 s on 8 vCPUs (AMD EPYC).", "optB86b-vdW relaxation in VASP, 9 runs (3 to 6 atoms): 32 to 442 s each on 8 vCPUs (AMD EPYC, Intel Xeon).", "optB86b-vdW single point and bands in VASP (6 atoms): 93 s on 8 vCPUs (AMD EPYC).", "optB86b-vdW single points in VASP (6 atoms): 172 s on 8 vCPUs (Intel Xeon).", "LDA relaxation in VASP, 9 runs (3 to 6 atoms): 15 to 408 s each on 8 vCPUs (AMD EPYC).", "LDA single point and bands in VASP (6 atoms): 78 s on 8 vCPUs (AMD EPYC).", "LDA single points in VASP (6 atoms): 167 s on 8 vCPUs (Intel Xeon).", "HSE06-D3(BJ) single point in VASP, 3 runs (6 atoms): 648 to 1,059 s each on 32 vCPUs (AMD EPYC).", "r²SCAN+rVV10 single points with spin in VASP (6 atoms): 493 s on 8 vCPUs (AMD EPYC).", "r²SCAN+rVV10 single points of the layers, together and alone, in VASP (6 atoms): 147 s on 8 vCPUs (AMD EPYC)."]}